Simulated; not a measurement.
{"formula": "La4In5S13", "space_group": "Pbam", "property": "relaxed structure and formation energy", "method": {"name": "r²SCAN", "program": "dft", "known_error": "On compounds other than oxides and halides in our tests, it missed measured formation enthalpies by 0.06 eV per atom and volumes by 1.6% on average. Its competing phases and elements may have used any of our builds. Put on one zero, their energies agreed within 0.13 meV per atom in nine of ten, but about one magnetic run in fifty ended in another state."}, "notes": ["A learned potential took the relaxation's first steps, and DFT finished it. No distortion of lower symmetry was looked for, except any that an order of spins or orbitals brings, so the crystal may be unstable against one.", "The hull is built from a list of measured and predicted phases of these elements, in the same method. Most of those were relaxed by a learned potential and then loosely by DFT, which in a few left the potential's cell as it was.", "The states at the Fermi level are averaged over about 0.1 eV.", "A label such as La1 counts that element's sites, in the structure's order.", "Our list of phases has no other structure of this formula, so none was compared."], "structure": {"cell": {"a": 11.929, "b": 21.782, "c": 4.026}, "sites": [["La", "4g", 0.0226, 0.3318, 0], ["La", "4g", 0.1676, 0.1549, 0], ["In", "2a", 0, 0, 0], ["In", "4h", 0.1489, 0.8294, 0.5], ["In", "4h", 0.1547, 0.5069, 0.5], ["S", "2c", 0, 0.5, 0], ["S", "4g", 0.1746, 0.764, 0], ["S", "4g", 0.2034, 0.0193, 0], ["S", "4h", -0.0006, 0.0886, 0.5], ["S", "4h", 0.0738, 0.237, 0.5], ["S", "4h", 0.1518, 0.6317, 0.5], ["S", "4h", 0.1675, 0.3875, 0.5]], "relaxed_in": "r²SCAN", "before_relaxation": {"source": "a calculated one from the Materials Project", "space_group": "Pbam", "cell": {"a": 11.99, "b": 21.874, "c": 4.046}, "sites": [["La", "4g", 0.0194, 0.3321, 0], ["La", "4g", 0.1654, 0.1566, 0], ["In", "2a", 0, 0, 0], ["In", "4h", 0.1516, 0.8293, 0.5], ["In", "4h", 0.1549, 0.5071, 0.5], ["S", "2c", 0, 0.5, 0], ["S", "4g", 0.1733, 0.7629, 0], ["S", "4g", 0.2027, 0.0214, 0], ["S", "4h", 0.0002, 0.0901, 0.5], ["S", "4h", 0.0744, 0.2385, 0.5], ["S", "4h", 0.1543, 0.6331, 0.5], ["S", "4h", 0.1641, 0.387, 0.5]]}}, "values": {"formation_energy_eV_per_atom": -1.545, "energy_above_hull_meV_per_atom": 23, "cohesive_energy_eV_per_atom": 4.55, "band_gap_eV": 0.0, "states_at_fermi_level_per_eV_per_atom": 0.12, "unenhanced_sommerfeld_coefficient_mJ_per_K2_per_mol_of_atoms": 0.29, "density_g_per_cm3": 4.91, "volume_Å3_per_atom": 23.77, "magnetic_order": "none", "dimensions_of_bonding": 3, "is_polar": false, "nearest_neighbours_Å": {"In–S": 2.46, "La–S": 2.92}, "neighbours": {"La1": "8 S (7 at 2.92 to 3.15 and 1 at 3.67 Å) [1 more S at 3.90 Å]", "La2": "8 S at 2.92 to 3.19 Å", "In1": "6 S (2 at 2.46 and 4 at 2.79 Å, the nearest two 180° apart)", "In2": "5 S (4 at 2.48 to 2.53 and 1 at 3.02 Å)", "In3": "6 S at 2.61 to 2.73 Å [InS₆ octahedron, angles 83 to 99°]", "S1": "4 In at 2.73 Å and 2 La at 3.67 Å", "S2 and S7": "2 In at 2.48 to 2.61 Å (108 to 123° apart) and 2 La at 2.92 to 3.15 Å", "S3": "3 In (1 at 2.46 and 2 at 2.64 Å) and 1 La at 2.98 Å", "S4": "3 In (1 at 2.51 and 2 at 2.79 Å) and 2 La at 3.19 Å", "S5": "4 La (2 at 2.92 and 2 at 2.95 Å) and 1 In at 3.02 Å", "S6": "1 In at 2.72 Å and 4 La (2 at 2.99 and 2 at 3.00 Å)"}, "shortest_distances_of_other_pairs_Å": {"In–In": 3.7, "La–In": 3.92}, "lowest_mixture_of_other_formulas": [{"formula": "La3In5S12", "space_group": "Ia-3d", "share_of_atoms": 0.606, "formation_energy_eV_per_atom": -1.434, "structure_is_from": "Alexandria"}, {"formula": "La3InS6", "space_group": "P2_12_12", "share_of_atoms": 0.303, "formation_energy_eV_per_atom": -2.094, "structure_is_from": "the Materials Project"}, {"formula": "InS", "space_group": "P6_3/mmc", "share_of_atoms": 0.091, "formation_energy_eV_per_atom": -0.707, "structure_is_by_analogy": true}], "energy_above_that_mixture_meV_per_atom": 23}, "measured": ["Measured: density 4.99 g/cm³ (Nd4In5S13 type, X-ray density, X-ray diffraction).", "Measured: volume 23.38 Å³/atom (diffraction)."], "notes_on_the_results": {"notes": ["Through its 8 S, La1 shares faces with 3 La, edges with 1 La and 6 In, and corners with 5 La and 2 In. Through its 8 S, La2 shares faces with 3 La and 1 In, edges with 1 La and 4 In, and corners with 4 La and 4 In. Through its 6 S, In1 shares faces with 2 La, edges with 2 In, and corners with 4 La and 8 In (In–S–In 120 to 128°). Through its 5 S, In2 shares edges with 4 La, and corners with 4 La and 5 In (In–S–In 108 to 123°). Through its 6 S, In3 shares edges with 6 La and 3 In, and corners with 5 In (In–S–In 123 to 180°).", "The formation energy is relative to double hcp La, tetragonal In and orthorhombic S₈.", "The InS in the mixture lies 5 meV per atom below a measured form, which is in space group Pnnm (COD 1540925).", "The relaxed crystal is itself among the listed phases, one from the Materials Project, and the Materials Project or the COD lists a sample in its space group.", "No lower state came from starting with parallel spins.", "Its Fermi level lies about 0.9 eV above a gap of about 0.8 eV, with 2 electrons between them for every 44 atoms."]}, "run_times": {"relaxation_and_ground_state": ["The learned potential PET-MAD, first guess at the structure, which DFT may not use (44 atoms): 15 s on 4 vCPUs (AMD EPYC).", "r²SCAN single point, 5 runs (44 atoms): from 16 s (42 k-points, light settings) to 30 s (42 k-points, spin-polarised, light settings) on 16 vCPUs (AMD EPYC), summing to 1.9 min.", "r²SCAN relaxation (44 atoms, 40 k-points, 6 steps): 45 s on 16 vCPUs (AMD EPYC).", "r²SCAN single point with band energies (44 atoms, 40 k-points, bands at 66 k-points): 61 s on 16 vCPUs (AMD EPYC).", "Together these used 60 vCPU-minutes."]}}